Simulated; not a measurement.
{"formula": "NaTl2ScCl6", "space_group": "P2_1/c", "property": "orbital make-up of the electronic states", "method": {"name": "r²SCAN+rVV10, with Löwdin's projections of the states", "program": "our DFT code", "known_error": "In our tests on 61 crystals, our DFT code and VASP agreed within 0.05 eV on a centre and 1 point on a share nine times in ten, but another choice of orbitals often changes a share by 10 to 60% of itself, and typically moves a centre by 0.1 eV, or by 0.3 for an early metal's d and 0.7 for a metal's p."}, "notes": ["Our DFT code projects the states on free atoms' orbitals, made orthogonal by Löwdin's method, and our own script averages over energy, so counts and shares are approximate.", "A shell's centre is the mean energy of the middle 80% of its filled states, over all its element's atoms, and its marks are the means around their 10% and 90% points. Its count includes its share of the bonds, so a formally empty shell has one too.", "Energies are from the valence-band top, and states are counted down to −17 eV. A shell may have gaps between its marks, so its centre is a mean and needn't be a level. Weight in a distant band can pull a mark far out, and the centre too.", "The shares of the highest filled and the lowest empty state are means over any states that are degenerate with them. Those within 0.3 eV can differ, since a flatter band nearby can outweigh that state.", "The rest of the states lies in shells that aren't named, such as most elements' outer s, or in no orbital, as between the atoms. Most metals' empty p shells aren't projected on, so their neighbours' counts and shares take in part of that weight.", "The d shell of Sc is wide enough to take in part of the neighbours' states, so its weight in the filled states can be too high.", "These states are calculated without spin–orbit coupling, which would split Tl 6p.", "The remaining notes are on the crystal's structure and ground state.", "The gap of a halide in r²SCAN+rVV10 is typically 25 to 35% too narrow, by our tests."], "structure": {"cell": {"a": 7.104, "b": 7.254, "c": 12.409, "beta": 124.57}, "sites": [["Na", "2a", 0, 0, 0], ["Tl", "4e", 0.2372, 0.0523, 0.7495], ["Sc", "2d", 0.5, 0, 0.5], ["Cl", "4e", 0.1831, 0.194, 0.467], ["Cl", "4e", 0.277, 0.7174, 0.4691], ["Cl", "4e", 0.3266, 0.0065, 0.2611]], "relaxed_in": "r²SCAN+rVV10", "starting_structure": "a calculated one from the Alexandria database"}, "values": {"filled_shells": {"Tl 6s": {"electrons_per_atom": 2.0, "centre_eV": -2.72, "lower_mark_eV": -4.1, "upper_mark_eV": -0.3}, "Tl 6p": {"electrons_per_atom": 0.7, "centre_eV": null, "lower_mark_eV": null, "upper_mark_eV": -1.2}, "Sc 3d": {"electrons_per_atom": 1.5, "centre_eV": null, "lower_mark_eV": null, "upper_mark_eV": -1.4}, "Cl 3p": {"electrons_per_atom": 5.5, "centre_eV": -1.75, "lower_mark_eV": -3.1, "upper_mark_eV": -0.7}}, "shares_within_0.3_eV_of_the_valence_band_top_percent": {"Cl 3p": 70, "Tl 6s": 28, "Sc 3d": 1, "the rest": 1}, "shares_within_0.3_eV_of_the_conduction_band_bottom_percent": {"Sc 3d": 85, "Cl 3p": 8, "Tl 6p": 4, "the rest": 3}, "shares_of_the_highest_filled_state_percent": {"Cl 3p": 71, "Tl 6s": 27, "Sc 3d": 1, "the rest": 1}, "shares_of_the_lowest_empty_state_percent": {"Sc 3d": 84, "Tl 6p": 9, "Cl 3p": 4, "the rest": 3}}, "ground_state": {"method": "r²SCAN+rVV10", "program": "our DFT code", "energy_above_hull_meV_per_atom": 0, "magnetic_order": "none"}, "notes_on_the_results": {"notes": ["Part of Tl 6p lies far down, among the s bands, which pull its lower mark down to −14.0 eV, and can pull its centre too, which comes out at −4.46 eV, so neither is given as a value.", "Part of Sc 3d lies far down, among the s bands, which pull its lower mark down to −11.3 eV, and can pull its centre too, which comes out at −2.99 eV, so neither is given as a value."]}, "run_times": {"this_property": ["Our DFT code, r²SCAN+rVV10 single point with density of states (20 atoms, 48 k-points, 384-point k-mesh for the density of states): 43 s on 16 vCPUs (AMD EPYC)."]}}